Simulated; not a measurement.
{"formula": "Na3OBr", "space_group": "Pm-3m", "property": "electric field gradients and quadrupole couplings", "method": {"name": "r²SCAN", "program": "dft", "known_error": "In our tests on 74 crystals, 83 quadrupole couplings of various elements lay typically 10% from the measured ones, and within 25% four times in five, though small ones can be far off."}, "notes": ["The gradients are for atoms at rest. Vzz is the tensor's principal value of largest size. A coupling is the size of eQVzz/h, for the isotope's tabulated quadrupole moment Q (Stone, IAEA, INDC(NDS)-0833, 2021).", "The remaining notes are on the crystal's structure and ground state.", "The gap in r²SCAN is typically 20 to 30% too narrow, by our tests."], "structure": {"cell": {"a": 4.536}, "sites": [["Na", "3c", 0, 0.5, 0.5], ["O", "1b", 0.5, 0.5, 0.5], ["Br", "1a", 0, 0, 0]], "relaxed_in": "r²SCAN", "starting_structure": "a calculated one from the Materials Project"}, "values": {"sites": {"Na": {"Vzz_1e21_V_per_m2": -4.48, "asymmetry": 0.0, "Vzz_axis": "along ⟨100⟩ (towards a neighbouring O)", "isotope": "23Na", "quadrupole_coupling_size_MHz": 11.3, "highest_NQR_line_MHz": 5.63}, "O": {"Vzz_1e21_V_per_m2": 0.0}, "Br": {"Vzz_1e21_V_per_m2": 0.0}}}, "ground_state": {"method": "r²SCAN", "program": "dft", "energy_above_hull_meV_per_atom": 0, "magnetic_order": "none"}, "notes_on_the_results": {"notes": ["Among the atoms of Na, Vzz lies along 3 different directions."]}, "run_times": {"this_property": ["r²SCAN single point with electric field gradients (5 atoms, 500 k-points): 6 s on 4 vCPUs (Intel Xeon)."]}}